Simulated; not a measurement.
{"formula": "CaNi4P2", "space_group": "R-3m", "property": "optical response and colour of a metal", "method": {"name": "r²SCAN", "program": "dft", "known_error": "In our tests on 21 metals, its reflectance near 633 nm missed the measured one by 4 percentage points in the median, but by 19 to 28 in copper, TiN and AuAl₂, and in an earlier test by 38 in VN."}, "notes": ["The spectrum is that of independent particles, without local fields or spin–orbit coupling. The free electrons' damping isn't calculated, but taken as 0.1 eV. The transitions between bands are smeared by 0.1 eV, and their lifetimes, which would smooth peaks and dips, are left out.", "A reflectance is a flat surface's at normal incidence, and the colour is that of its mirror reflection in daylight. They and ε are means over polarisations. The film is free-standing and has that mean ε, and the sunlight is AM1.5G. The sphere is far smaller than the wavelength, and a value for a range is a mean over photon energy.", "These are the figures of the magnetic order that is given, and can change much with that order. The plasma energy and colour can be far off if the moments are false.", "The lowest plasmon is taken as the first energy at which ε₁ rises through zero with an ε₂ under 2, or under 5 if that zero is sharp. The strongest peak of energy loss can lie far higher. Over 8 eV ε₁ often grazes zero, so the plasmon can be many eV wide, and another zero could have counted. Its energy hasn't been tested against measurement."], "caution": "The crystal's structure or ground state is in some doubt; see the notes after the results.", "values": {"unscreened_plasma_energy_of_free_electrons_eV": 4.58, "least_unscreened_plasma_energy_over_polarisations_eV": 1.5, "polarisation_of_plasmon_and_onset": "across c", "lowest_plasmon_eV": 17.06, "interband_onset_eV": null, "reflectance_percent": {"450 nm": 45, "550 nm": 50, "633 nm": 56, "650 nm": 56}, "permittivity_at_633_nm": {"ε1": -3.3, "ε2": 14}, "interband_ε2": {"0.5 eV": 46, "0.75 eV": 28, "1 eV": 23, "1.25 eV": 18, "1.5 eV": 15, "2 eV": 13, "3 eV": 7.1, "5 eV": 6.6}, "plasmonic_quality_−ε1/ε2_at_633_nm": 0.24, "colour_CIELAB": {"L*": 76, "a*": 3, "b*": 6, "C*": 7}, "sunlight_absorbed_by_an_opaque_piece_percent": 42, "daylight_through_a_10_nm_film_percent": 37, "width_of_hyperbolic_range_eV": 0.0, "absorption_of_a_small_sphere_in_water_um2_per_um3": {"400 to 700 nm": 25, "700 to 1350 nm": 5.7}, "mean_interband_ε2_from_800_to_2500_nm": 24}, "structure": {"cell": {"a": 3.838, "c": 22.387}, "sites": [["Ca", "3a", 0, 0, 0], ["Ni", "6c", 0, 0, 0.1417], ["Ni", "6c", 0, 0, 0.4313], ["P", "6c", 0, 0, 0.2413]], "relaxed_in": "r²SCAN", "starting_structure": "a calculated one from the Alexandria database"}, "ground_state": {"method": "r²SCAN", "program": "dft", "energy_above_hull_meV_per_atom": 72, "magnetic_order": "ferromagnetic", "kind_of_order_is_decided_in_this_method": false}, "notes_on_the_results": {"notes": ["The free electrons' plasma energy is 4.58 eV (5.5 across c and 1.5 along c). The plasmon is given for light polarised across c, where the crystal conducts best. That polarisation's ε₁ first rises through zero at 3.94 eV, but with an ε₂ of 5.6 that is too damped to count as a plasmon. The lowest zero that is sharp, or has little loss, is the plasmon at 17.06 eV.", "Up to 8 eV, the mean ε₂ of the transitions between bands has a local peak of 6.6 at 5.0 eV. For light polarised across c, the ε₂ of the transitions between bands is already over 1 at 0.3 eV, the lowest energy that is looked at, so no onset is given. A clear window, in which it stays under 1 just above the plasmon, is looked for only where the plasmon lies under 5 eV.", "At 633 nm, by axis, ε is −6.7 + 12i across c and 3.4 + 17i along c. Depending on the polarisation, it reflects 59% across c and 48% along c, a contrast of 11 points.", "Between 0.5 and 5 eV, a small sphere of it in water absorbs with its most prominent peak at 3.92 eV, where its cross-section for each volume is 48 μm² per μm³ and ε is −0.05 + 5.6i for the polarisation that absorbs most. The sphere's plasmon needs ε₁ near −3.5 and a small ε₂.", "From 0.3 eV, the lowest energy that is looked at, to 3.93 eV, ε₁ is negative for one polarisation and positive for another. But to count as hyperbolic it has to be larger in size than ε₂ in both, and no such range is 0.05 eV wide. Within that stretch it comes nearest at 1.44 eV, where ε is −16 + 17i across c and 11 + 14i along c.", "The remaining notes are on the crystal's structure and ground state.", "Another structure of this formula, one from OQMD in space group P4_2/mnm, lies 55 meV per atom below the crystal.", "The magnetic order is undecided, since the lowest states are too close to rank with confidence. DFT often gives a metal weak moments that the real one lacks, so this one's may not be real."]}, "run_times": {"this_property": ["r²SCAN single point with independent-particle optics (7 atoms, 1,350 k-points, 104 bands, k·p interpolation between the k-points, spin-polarised): 72 s on 16 vCPUs (Intel Xeon)."]}}